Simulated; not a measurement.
{"material": "amorphous Ti₀.₉Zr₀.₁O₂ on GaN", "family": "amorphous insulators on GaN and silicon carbide", "design": {"channel": "GaN", "host": "Ti", "guest": "Zr", "share": 0.1, "nitrogen": 0}, "what": "one cell of amorphous Ti₀.₉Zr₀.₁O₂", "formula": "Ti31Zr3O68", "method": "Quenched from the melt with the learned potential PET-MAD, which also gave the vibrations, and relaxed with its cell in r²SCAN (our DFT code). The gap with vibrations is from one snapshot, so its difference from the gap at rest is noisy. A gap is at Γ. It passes over one filled level for every 20 anions, and up to as many empty ones that are spread over fewer than ten atoms. Our DFT code is version 0.2.0, and VASP is version 6.6.1, in our patched build r10. PET-MAD gives forces in two ways, as the gradient of its energy and by a quicker direct prediction, which needn't agree with it. This cell was quenched with the gradient, and the glasses in the method's own check against measurements with the direct forces. The optical permittivity is from r²SCAN in VASP.", "check_against_measurements": {"summary": "Barriers for holes were compared with 18 photoemission values from three groups, mostly of simple oxides on GaN. A change of insulator within one group's values was 0.63 eV off, against 1.03 eV for predicting no change, but among the metal oxides alone it was hardly better than predicting no change. Barriers for electrons failed the same check (1.6 eV off, no better than no change), and oxynitrides, the interface's own dipole and the other properties are unchecked.", "properties": {"barrier for holes": {"bar": "missed, with an error in a change of 0.63 eV, where 0.5 was allowed and predicting no change gives 1.03", "least_change_taken_as_resolved": "0.65 eV"}}, "failed": {"barrier for electrons": "an error in a change of 1.63 eV, against a bar of 0.50 and 1.60 for predicting no change"}}, "known_limit": "Against 12 measured cases on GaN and SiC, ten of this method's conduction edges were within about 0.8 eV, as often high as low. MgO's was about 3 eV too low, and that of an oxide of Al and Ti 1.5 eV too high. So a change in the barrier for electrons between insulators was no better than predicting none.", "caveats": ["By our own rule, a cell is partly crystallised if its cations' strongest Bragg peak is over half a perfect crystal's. Glassy ones have 0.15 to 0.4 of it, and some lie between.", "The hybrid's gaps of these glasses can miss those of real films by about 2 eV either way. Silica's is 9.9 eV against a measured 8.9 (Afanas'ev and Stesmans, 2000), and MgO's barriers on GaN are 2.3 eV for holes and 0.1 for electrons, against a measured 1.2 and 2.8 (Supardan and colleagues, 2019)."], "quench_ps": 13.8, "partly_crystallised": false, "density_g_cm3": 3.627, "optical_permittivity_zz": 5.028, "gap_ev": {"r2scan": 3.161, "hse06": 4.333, "dielectric_dependent_pbe0": 4.611, "dielectric_dependent_pbe0_with_vibrations": 4.623}, "cations": {"Ti": {"anions_around": 5.29, "median_bond_angstrom": 1.913}, "Zr": {"anions_around": 6.667, "median_bond_angstrom": 2.158}}, "largest_force_left_ev_angstrom": 0.04, "structure_from_learned_potential": {"lattice_angstrom": [[10.998, 0.0, 0.0], [0.0, 10.998, 0.0], [0.0, 0.0, 10.998]], "sites_fractional": [["Ti", 0.3444, 0.4216, 0.2181], ["Ti", 0.1395, 0.2309, 0.256], ["O", 0.2081, 0.7824, 0.4912], ["O", 0.748, 0.4621, 0.7094], ["Ti", 0.4159, 0.4745, 0.9116], ["O", 0.8817, 0.6707, 0.4464], ["O", 0.7347, 0.4508, 0.1784], ["Ti", 0.6869, 0.9369, 0.9458], ["O", 0.3364, 0.6125, 0.8961], ["O", 0.4269, 0.0902, 0.083], ["Ti", 0.0957, 0.4695, 0.5866], ["O", 0.9675, 0.5666, 0.673], ["O", 0.7632, 0.6906, 0.6642], ["Zr", 0.9186, 0.7924, 0.3154], ["Ti", 0.5516, 0.667, 0.4187], ["Ti", 0.1466, 0.9705, 0.7638], ["O", 0.6992, 0.0494, 0.0796], ["O", 0.2865, 0.5701, 0.2237], ["O", 0.6404, 0.3243, 0.9667], ["O", 0.4688, 0.2639, 0.485], ["Ti", 0.5982, 0.4025, 0.105], ["O", 0.543, 0.9701, 0.6551], ["O", 0.7972, 0.94, 0.3007], ["O", 0.3094, 0.3637, 0.843], ["O", 0.5296, 0.9523, 0.9051], ["O", 0.3891, 0.6804, 0.4133], ["O", 0.6589, 0.5647, 0.5119], ["O", 0.8366, 0.695, 0.1847], ["Ti", 0.2159, 0.9452, 0.4323], ["O", 0.2014, 0.3461, 0.1302], ["Ti", 0.5126, 0.1321, 0.6006], ["Ti", 0.5513, 0.7168, 0.1013], ["O", 0.6338, 0.1053, 0.4787], ["Ti", 0.6696, 0.9597, 0.4088], ["Ti", 0.9603, 0.1611, 0.8535], ["O", 0.9979, 0.3135, 0.951], ["O", 0.0484, 0.1404, 0.1579], ["O", 0.6759, 0.7962, 0.0253], ["O", 0.1145, 0.8127, 0.8003], ["Ti", 0.4538, 0.8786, 0.7574], ["Ti", 0.1754, 0.6703, 0.8692], ["O", 0.7573, 0.9148, 0.7998], ["O", 0.8341, 0.2694, 0.7995], ["O", 0.5437, 0.4689, 0.799], ["Ti", 0.9632, 0.009, 0.5597], ["O", 0.0221, 0.9264, 0.4233], ["O", 0.9737, 0.0284, 0.7392], ["O", 0.3477, 0.1741, 0.6583], ["O", 0.0829, 0.5333, 0.9051], ["O", 0.207, 0.3219, 0.5629], ["Ti", 0.2255, 0.2691, 0.7372], ["O", 0.1606, 0.7276, 0.0233], ["Ti", 0.5636, 0.0918, 0.1689], ["Ti", 0.2202, 0.6748, 0.3462], ["O", 0.4201, 0.3909, 0.0691], ["O", 0.2093, 0.9669, 0.0535], ["Ti", 0.1416, 0.8431, 0.1408], ["O", 0.6147, 0.8136, 0.484], ["O", 0.8072, 0.9326, 0.5537], ["Ti", 0.8371, 0.5595, 0.5507], ["O", 0.148, 0.9889, 0.6031], ["O", 0.3554, 0.0354, 0.4752], ["O", 0.9439, 0.4309, 0.5048], ["O", 0.4595, 0.5915, 0.6075], ["O", 0.1842, 0.5556, 0.461], ["O", 0.5857, 0.25, 0.2198], ["O", 0.929, 0.1606, 0.5171], ["Ti", 0.3641, 0.9583, 0.004], ["Ti", 0.0873, 0.4197, 0.0345], ["Ti", 0.8862, 0.2772, 0.4056], ["O", 0.1432, 0.1464, 0.8257], ["O", 0.8349, 0.5369, 0.9456], ["O", 0.7304, 0.3495, 0.4329], ["O", 0.5931, 0.2183, 0.7159], ["O", 0.5039, 0.4495, 0.2995], ["O", 0.5853, 0.6972, 0.2614], ["O", 0.3144, 0.9598, 0.8366], ["O", 0.0718, 0.3605, 0.7256], ["O", 0.3023, 0.2942, 0.3254], ["O", 0.8335, 0.1852, 0.2797], ["Ti", 0.8464, 0.5535, 0.1096], ["Ti", 0.2961, 0.2034, 0.4743], ["Ti", 0.5827, 0.3219, 0.3762], ["Zr", 0.8874, 0.0596, 0.1601], ["O", 0.08, 0.7121, 0.265], ["O", 0.8972, 0.0722, 0.9683], ["O", 0.2014, 0.5801, 0.6888], ["O", 0.0295, 0.3199, 0.3274], ["O", 0.5544, 0.5622, 0.0364], ["O", 0.9939, 0.49, 0.1443], ["Ti", 0.7071, 0.8427, 0.6604], ["Ti", 0.671, 0.3331, 0.7999], ["O", 0.4202, 0.8136, 0.0708], ["O", 0.9861, 0.9, 0.1604], ["Ti", 0.6041, 0.5899, 0.6852], ["O", 0.2438, 0.867, 0.2813], ["Ti", 0.3026, 0.6626, 0.5848], ["Zr", 0.9232, 0.4504, 0.8109], ["O", 0.5556, 0.9822, 0.2865], ["O", 0.5678, 0.7496, 0.7524], ["O", 0.3405, 0.7909, 0.6802], ["O", 0.1706, 0.1188, 0.386]]}, "structure_after_r2scan": {"lattice_angstrom": [[11.057, -0.229, -0.105], [-0.229, 10.688, -0.13], [-0.105, -0.13, 11.03]], "sites_fractional": [["Ti", 0.3429, 0.4356, 0.2169], ["Ti", 0.1441, 0.2307, 0.2478], ["O", 0.2393, 0.7953, 0.5115], ["O", 0.7332, 0.4408, 0.6974], ["Ti", 0.4146, 0.4703, 0.9205], ["O", 0.8488, 0.6454, 0.4269], ["O", 0.7457, 0.4575, 0.182], ["Ti", 0.701, 0.9557, 0.93], ["O", 0.3303, 0.6025, 0.9211], ["O", 0.4476, 0.1082, 0.0871], ["Ti", 0.0887, 0.4652, 0.5855], ["O", 0.9505, 0.5547, 0.6613], ["O", 0.7515, 0.6671, 0.6486], ["Zr", 0.9184, 0.7836, 0.3204], ["Ti", 0.5467, 0.6555, 0.3911], ["Ti", 0.1533, 0.9752, 0.7671], ["O", 0.7014, 0.0608, 0.0795], ["O", 0.2871, 0.5875, 0.2282], ["O", 0.6365, 0.3166, 0.9784], ["O", 0.4855, 0.2741, 0.4863], ["Ti", 0.6038, 0.4099, 0.1099], ["O", 0.4931, 0.9551, 0.6497], ["O", 0.8039, 0.9338, 0.2976], ["O", 0.2946, 0.3631, 0.852], ["O", 0.5379, 0.9652, 0.8985], ["O", 0.397, 0.6727, 0.4291], ["O", 0.6215, 0.5366, 0.4997], ["O", 0.8429, 0.7009, 0.1699], ["Ti", 0.2225, 0.9505, 0.4419], ["O", 0.2043, 0.3531, 0.1286], ["Ti", 0.5056, 0.1178, 0.5923], ["Ti", 0.5691, 0.7333, 0.0888], ["O", 0.6416, 0.08, 0.5066], ["Ti", 0.674, 0.9504, 0.4037], ["Ti", 0.9529, 0.1538, 0.8504], ["O", 0.9984, 0.3102, 0.9469], ["O", 0.0438, 0.1428, 0.148], ["O", 0.6929, 0.8112, 0.0061], ["O", 0.1023, 0.8182, 0.8023], ["Ti", 0.4528, 0.8689, 0.7751], ["Ti", 0.1834, 0.6794, 0.8594], ["O", 0.7444, 0.9232, 0.7748], ["O", 0.8257, 0.2575, 0.8042], ["O", 0.5444, 0.4608, 0.8103], ["Ti", 0.9684, 0.003, 0.5568], ["O", 0.0379, 0.9146, 0.4263], ["O", 0.9704, 0.0278, 0.7293], ["O", 0.3421, 0.1911, 0.6566], ["O", 0.0768, 0.5398, 0.8962], ["O", 0.204, 0.3308, 0.5616], ["Ti", 0.2179, 0.2688, 0.7353], ["O", 0.1622, 0.7375, 0.0198], ["Ti", 0.5821, 0.1174, 0.1774], ["Ti", 0.2247, 0.6846, 0.3548], ["O", 0.4237, 0.3942, 0.0757], ["O", 0.2292, 0.977, 0.0856], ["Ti", 0.1452, 0.8407, 0.1476], ["O", 0.6153, 0.8072, 0.4832], ["O", 0.8228, 0.9069, 0.5397], ["Ti", 0.8188, 0.528, 0.5351], ["O", 0.1544, 0.0018, 0.606], ["O", 0.3676, 0.0541, 0.477], ["O", 0.9506, 0.4256, 0.4889], ["O", 0.4321, 0.5585, 0.6322], ["O", 0.1823, 0.5656, 0.4726], ["O", 0.5843, 0.2809, 0.2414], ["O", 0.9308, 0.1519, 0.5011], ["Ti", 0.3716, 0.9715, 0.0124], ["Ti", 0.0945, 0.4254, 0.0226], ["Ti", 0.8915, 0.2731, 0.3951], ["O", 0.1384, 0.1443, 0.833], ["O", 0.825, 0.5253, 0.9368], ["O", 0.7462, 0.361, 0.4384], ["O", 0.5794, 0.202, 0.7276], ["O", 0.5081, 0.4901, 0.297], ["O", 0.5905, 0.7315, 0.2508], ["O", 0.3132, 0.9672, 0.848], ["O", 0.0578, 0.3463, 0.7171], ["O", 0.3076, 0.3171, 0.3304], ["O", 0.8242, 0.1842, 0.2678], ["Ti", 0.8543, 0.5526, 0.099], ["Ti", 0.3024, 0.2226, 0.4753], ["Ti", 0.5864, 0.3713, 0.3974], ["Zr", 0.8844, 0.0501, 0.1544], ["O", 0.0803, 0.7069, 0.2759], ["O", 0.8832, 0.0506, 0.9575], ["O", 0.1849, 0.575, 0.6972], ["O", 0.0348, 0.3162, 0.3183], ["O", 0.5654, 0.5699, 0.0373], ["O", 0.0028, 0.4936, 0.1326], ["Ti", 0.7072, 0.8238, 0.6428], ["Ti", 0.6621, 0.3218, 0.8073], ["O", 0.4345, 0.8211, 0.056], ["O", 0.9945, 0.8986, 0.1669], ["Ti", 0.589, 0.5707, 0.6834], ["O", 0.2521, 0.8613, 0.2957], ["Ti", 0.3001, 0.6528, 0.6007], ["Zr", 0.9176, 0.4451, 0.8044], ["O", 0.5661, 0.9997, 0.2884], ["O", 0.565, 0.7389, 0.7391], ["O", 0.3216, 0.7564, 0.7409], ["O", 0.183, 0.1243, 0.3815]]}, "run_times": ["r²SCAN and HSE06 on the channel's crystal in our DFT code (4 atoms): 11 s on 16 vCPUs (Intel Xeon).", "melt and quench of the insulator on the channel with PET-MAD, 10 runs (288 atoms): 805 to 1,889 s each on 16 vCPUs (AMD EPYC, Intel Xeon).", "r²SCAN relaxation of the stack in our DFT code, 10 runs (378 atoms): 375 to 656 s each on 16 vCPUs (AMD EPYC, Intel Xeon).", "melt, quench and vibrations of the glass with PET-MAD, on its energy's gradient, 6 runs (102 atoms): 3,658 to 3,861 s each on 4 vCPUs (AMD EPYC).", "r²SCAN relaxation of the glass in our DFT code, 6 runs (102 atoms): 208 to 464 s each on 16 vCPUs (AMD EPYC, Intel Xeon).", "levels of the glass in our DFT code, once with HSE06 and twice with dielectric-dependent PBE0, 6 runs (102 atoms): 257 to 1,268 s each on 16 vCPUs (AMD EPYC, Intel Xeon)."]}